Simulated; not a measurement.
{"formula": "SrAg2F8", "space_group": "I422", "property": "lattice thermal conductivity", "of": {"temperature_K": 600}, "method": {"name": "the phonons' Boltzmann equation with three-phonon, four-phonon and isotope scattering, and wave-like tunnelling between branches, on forces from r²SCAN", "program": "The DFT code, phono3py 4.13 and FourPhonon 1.3, with our own scripts for the force constants", "known_error": "In our tests near 300 K, some in PBEsol, crystals that were too anharmonic for this method or had imaginary modes came out at 0.3 to 4 times the measured value."}, "notes": ["The crystal is taken as perfectly ordered, and any mixing of its elements on one kind of site, as in a solid solution, would usually lower the conductivity, and greatly if their masses differ widely.", "Wavevectors q are in the reciprocal axes of the conventional cell.", "The remaining notes are on the crystal's structure and ground state.", "In our tests on oxides and fluorides of Cu or Ag that is beyond divalent, the gap in r²SCAN was typically 45 to 65% narrower than HSE06's, which may itself be too wide."], "caution": "Some of these results are doubtful; see the notes after them.", "structure": {"cell": {"a": 5.582, "c": 11.26}, "sites": [["Ag", "4d", 0, 0.5, 0.25], ["Sr", "2a", 0, 0, 0], ["F", "16k", 0.1703, 0.3194, 0.8684]], "relaxed_in": "r²SCAN", "starting_structure": "a calculated one, made by putting other elements into a structure from the Materials Project or the Crystallography Open Database and relaxing it with the learned potential PET-OMat"}, "values": {"conductivity_W_per_m_K": null}, "ground_state": {"method": "r²SCAN", "program": "dft", "energy_above_hull_meV_per_atom": 0, "magnetic_order": "none"}, "notes_on_the_results": {"notes": ["The conductivity isn't settled, since at 600 K the calculated widths of its phonons are on average 29.5% of their frequencies, counting none as over 100%, and we trust this perturbation theory only up to 8%. Without four-phonon scattering, whose calculated rates are unsure once they are so high, the mean width would be 8.3%. The fitted force constants give no imaginary phonon.", "The solution itself came to 0.63 W/(m K), as a mean over directions. That and the figures below may be far off, and count as no values. In our tests, crystals that were too anharmonic mostly came out at 0.4 to 0.9 times their measured conductivities, but CuI at 4 times. The force constants were fitted to the forces in 126 randomly displaced supercells, with Born charges found by perturbation theory with r²SCAN.", "By direction, the solution came to 0.54 W/(m K) in the plane of a and b, and 0.82 along c.", "The heat capacity is 2.48 MJ/(m³ K). In displacements as large as classical thermal motion's, the cubic forces are 27% of the harmonic ones. The strongest bonds set that figure, which says little of a loosely held atom. Over all the modes, most of which carry little heat, the phonons' widths are on average 29.5% of their frequencies, and would be 8.3% without four-phonon scattering. Four-phonon collisions make 63% of the scattering of those that carry the heat.", "Half of the heat is carried by phonons below 81 cm⁻¹, and nine tenths below 249, in a spectrum that reaches 629 and whose widest gap runs from 288 to 473. Half is carried by free paths of over 0.21 nm, in modes that hold 6.7% of the heat capacity. Half is carried by phonons that are faster than 1.1 km/s, and half by those that live longer than 0.21 ps. These medians follow whichever modes still carry the heat, so more scattering can raise them.", "By frequency, in steps of 50 cm⁻¹ from zero, the shares of the heat are 36, 20, 15, 9, 10, 4, 0, 0, 0 and 1%, with 5% above 500. By branch, counted from the lowest at each wavevector, the first 6 carry 14, 13, 9, 4, 4 and 7%, and the other 27 together 49%.", "These are the 8 modes with the largest shares of the heat on this mesh of 810 wavevectors, each with its number of equivalent wavevectors, its frequency, speed and lifetime, and their joint share: branch 1 at q = (1/9, 0, 0), ×4, 12 cm⁻¹, 1.7 km/s, 3.1 ps, 3.0%; branch 3 at q = (0, 0, 1/5), ×2, 22 cm⁻¹, 3.7 km/s, 1.4 ps, 2.6%; branch 3 at q = (1/9, 0, 0), ×4, 19 cm⁻¹, 2.6 km/s, 0.80 ps, 1.7%; branch 2 at q = (2/9, 1/9, 0), ×8, 26 cm⁻¹, 1.6 km/s, 1.6 ps, 1.7%; branch 2 at q = (1/9, 0, 0), ×4, 14 cm⁻¹, 2.1 km/s, 0.93 ps, 1.3%; branch 2 at q = (1/9, 1/9, 1/5), ×8, 21 cm⁻¹, 1.8 km/s, 0.83 ps, 1.2%; branch 2 at q = (2/9, 1/9, 1/5), ×16, 28 cm⁻¹, 1.6 km/s, 0.62 ps, 1.2%; branch 2 at q = (0, 0, 1/5), ×2, 12 cm⁻¹, 2.0 km/s, 1.8 ps, 1.0%. The modes nearest Γ also stand for the longer waves that the mesh misses, so their shares, and those of the lowest frequencies, depend on the mesh. The four-phonon rates are sampled at random, so the lifetime and share of a mode that is scattered mostly that way can be far off.", "It would be 51% higher without four-phonon scattering, the same with one isotope of each element, and the same by relaxation times. Tunnelling between modes gives 89% of it, or 0.56 W/(m K), which is left out of the shares of the heat above. In grains of 100 nm, whose walls scatter every phonon, it is 0.63 W/(m K), or 100% as much. That includes 0.56 W/(m K) of tunnelling, which was calculated again with the walls' scattering added to the modes' widths. Of the heat in those grains, tunnelling aside, half is carried below 82 cm⁻¹ and nine tenths below 250, and the lowest three branches carry 36%. With tunnelling, the conductivity within such a grain is 0.54 W/(m K) along a, 0.54 along b and 0.82 along c. Tunnelling isn't calculated again for the mean values without four-phonon scattering and with one isotope of each element, but is held at 0.56 W/(m K).", "By the fitted force constants, the lowest optical mode at Γ is 38 cm⁻¹, moving the atoms mostly along c, with 52% of its kinetic energy on F and 48% on Ag; and the lowest mode of the waves that double the cell, at the zone-boundary point q = (0, 0, 1), is 23 cm⁻¹, with 75% of its kinetic energy on F and 15% on Ag. Under 40 cm⁻¹ the fit can be off by tens of cm⁻¹, and can hide a weak instability. A mode can be low because its atoms are heavy, so these shares needn't show which atom is held most loosely.", "At 600 K its phonons are strongly damped. Heat then also shifts their frequencies, which is left out, and can change the value by a third or more.", "A separate calculation of its harmonic spectrum, by frozen waves, found no imaginary mode at its own wavevectors."]}, "run_times": {"this_property": ["Drawing of randomly displaced supercells: 2 s on 4 vCPUs (AMD EPYC).", "r²SCAN single point, 98 runs: from 6 s (55 atoms, 6 k-points) to 26 s (55 atoms, 24 k-points) on 16 vCPUs (AMD EPYC), summing to 21 min.", "r²SCAN single point, 32 runs: from 16 s (33 atoms, 9 k-points) to 26 s (44 atoms, 2×2×2 k-mesh) on 4 vCPUs (AMD EPYC), summing to 11 min.", "r²SCAN DFPT permittivity and Born charges with their ground state (11 atoms, 5×5×5 k-mesh, further k-points of its own for the field's response): 11 s on 16 vCPUs (AMD EPYC).", "phono3py and FourPhonon, phonon Boltzmann transport with three-phonon scattering and randomly sampled four-phonon processes, after a fit of force constants to given forces (11 atoms, 810 three-phonon q-points): 2.6 min on 16 vCPUs (AMD EPYC).", "Together these used 7.0 vCPU-hours."]}}